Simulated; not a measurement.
{"material": "amorphous Sc₁O₁.₀₉N₀.₂₇ on GaAs", "family": "amorphous insulators on silicon, germanium and other cubic channels", "design": {"channel": "GaAs", "host": "Sc", "guest": null, "share": 0.1, "nitrogen": 0.2}, "what": "one periodic stack of amorphous Sc₁O₁.₀₉N₀.₂₇ and GaAs(001), with two interfaces", "formula": "Ga48Sc58As40N18O72", "method": "A stack is periodic, with two abrupt interfaces on GaAs(001), and has no native oxide, interlayer, hydrogen or fixed charge. Both of the channel's faces end in Ga. The insulator has just enough extra anions to take the electrons of the faces' cut bonds. The insulator was melted and quenched between the faces by the learned potential PET-MAD, with every mass set to 25 u, under restraints that keep the channel whole, its back bonds free of anions, the anions apart and the film unpolarised. Then r²SCAN relaxed it for up to about eight steps at one k-point, with the channel's inner planes held, and lined up the two sides by the potentials at their atoms. The insulator's edges are medians over 6 cells of the glass alone, which PET-MAD quenched and r²SCAN relaxed. They are from PBE0 with 1/ε∞ of exact exchange, in one snapshot of PET-MAD's zero-point and 300 K vibrations. The channel's edges are HSE06's at r²SCAN's lattice, with the valence edge raised as spin–orbit coupling raises r²SCAN's. The code is our DFT code, but for the channel's lattice and spin–orbit shift and the glass's ε∞, which are VASP's.", "check_against_measurements": {"summary": "This method failed its check, against internal photoemission from one group on 12 channels and photoemission from seven groups on silicon. Between channels, a change in the insulator's conduction edge over the channel's valence edge was 0.68 eV off (root mean square), where 0.5 was allowed and predicting no change gives 0.70. A change of insulator was 0.69 eV off for electrons, against 0.64, and 0.87 for holes, against 0.92. Without silica, both were about twice as far off as predicting no change. Against internal photoemission, the conduction edges of insulators other than silica lay 0.5 eV too low on silicon, on average, and 0.5 eV too high on germanium. Barriers for holes were 0.7 eV too high on average, and Al₂O₃'s and HfO₂'s on silicon 0.9 to 2.3 eV too high. Nine of the alloy channels weren't compared, SiGe among them. The channel's gap, which the barrier for electrons subtracts, is unchecked, as are the density, the permittivity and the bonds.", "properties": {}}, "caveats": ["The potential feels no long-range field, and it sets where the ions near the interface end up, and so the interface's dipole. Melting eight pairs again in r²SCAN moved their mean barriers by up to 0.7 eV, and the standard errors leave that out.", "A stack has a gap if r²SCAN gives it over 0.3 eV at its one k-point. The others are averaged in, and the mean is unsound if they are the majority.", "By our own rule, a cell is partly crystallised if its cations' strongest Bragg peak is over half a perfect crystal's. Glassy ones have 0.15 to 0.4 of it, and some lie between.", "The hybrid's gaps of these glasses can miss those of real films by about 2 eV either way. Silica's is 9.9 eV against a measured 8.9 (Afanas'ev and Stesmans, 2000)."], "this_stack": {"electron_barrier_ev": 1.576, "hole_barrier_ev": 1.451, "r2scan_gap_at_one_k_point_ev": 1.572}, "mean_of_all_stacks": {"electron_barrier_ev": 1.56, "hole_barrier_ev": 1.468, "percent_with_a_gap": 100.0}, "partly_crystallised": false, "strongest_bragg_peak_of_the_cations": 0.189, "mean_atom_of_the_channel_faces": {"bonds_to_insulator_anions": 1.75, "bonds_to_insulator_cations": 0.312, "bonds_along_the_face": 0.0, "share_with_under_four_bonds": 0.25}, "largest_force_left_ev_angstrom": 0.04, "quench_ps": 13.8, "structure_from_learned_potential": {"lattice_angstrom": [[11.336, 0.0, 0.0], [0.0, 11.336, 0.0], [0.0, 0.0, 32.207]], "sites_fractional": [["Ga", 0.0244, 0.0281, 0.4404], ["Ga", 0.2212, 0.2291, 0.4382], ["Ga", 0.0142, 0.5293, 0.4206], ["Ga", 0.2219, 0.7286, 0.4387], ["Ga", 0.5147, 0.0389, 0.4477], ["Ga", 0.7265, 0.228, 0.4446], ["Ga", 0.4494, 0.4369, 0.4401], ["Ga", 0.7823, 0.8398, 0.4499], ["As", 0.1185, 0.3684, 0.3912], ["As", 0.3712, 0.1232, 0.3973], ["As", 0.1223, 0.8769, 0.3962], ["As", 0.3749, 0.6169, 0.4013], ["As", 0.6157, 0.3643, 0.3975], ["As", 0.8747, 0.1319, 0.398], ["As", 0.6244, 0.8943, 0.4013], ["As", 0.8521, 0.6463, 0.4006], ["Ga", 0.9919, 0.2475, 0.3499], ["Ga", 0.251, 0.9964, 0.3525], ["Ga", 0.9951, 0.751, 0.3527], ["Ga", 0.2523, 0.501, 0.3518], ["Ga", 0.4953, 0.245, 0.3515], ["Ga", 0.7521, 0.0045, 0.353], ["Ga", 0.5023, 0.7493, 0.3557], ["Ga", 0.7428, 0.5007, 0.3544], ["As", 0.125, 0.125, 0.308], ["As", 0.375, 0.375, 0.308], ["As", 0.125, 0.625, 0.308], ["As", 0.375, 0.875, 0.308], ["As", 0.625, 0.125, 0.308], ["As", 0.875, 0.375, 0.308], ["As", 0.625, 0.625, 0.308], ["As", 0.875, 0.875, 0.308], ["Ga", 0.0, 0.0, 0.264], ["Ga", 0.25, 0.25, 0.264], ["Ga", 0.0, 0.5, 0.264], ["Ga", 0.25, 0.75, 0.264], ["Ga", 0.5, 0.0, 0.264], ["Ga", 0.75, 0.25, 0.264], ["Ga", 0.5, 0.5, 0.264], ["Ga", 0.75, 0.75, 0.264], ["As", 0.125, 0.375, 0.22], ["As", 0.375, 0.125, 0.22], ["As", 0.125, 0.875, 0.22], ["As", 0.375, 0.625, 0.22], ["As", 0.625, 0.375, 0.22], ["As", 0.875, 0.125, 0.22], ["As", 0.625, 0.875, 0.22], ["As", 0.875, 0.625, 0.22], ["Ga", 0.0, 0.25, 0.176], ["Ga", 0.25, 0.0, 0.176], ["Ga", 0.0, 0.75, 0.176], ["Ga", 0.25, 0.5, 0.176], ["Ga", 0.5, 0.25, 0.176], ["Ga", 0.75, 0.0, 0.176], ["Ga", 0.5, 0.75, 0.176], ["Ga", 0.75, 0.5, 0.176], ["As", 0.125, 0.125, 0.132], ["As", 0.375, 0.375, 0.132], ["As", 0.125, 0.625, 0.132], ["As", 0.375, 0.875, 0.132], ["As", 0.625, 0.125, 0.132], ["As", 0.875, 0.375, 0.132], ["As", 0.625, 0.625, 0.132], ["As", 0.875, 0.875, 0.132], ["Ga", 0.0111, 0.9905, 0.0865], ["Ga", 0.2527, 0.2461, 0.0871], ["Ga", 0.0032, 0.494, 0.089], ["Ga", 0.2547, 0.7492, 0.0849], ["Ga", 0.5086, 0.9931, 0.0867], ["Ga", 0.7491, 0.2556, 0.0887], ["Ga", 0.4973, 0.5063, 0.0857], ["Ga", 0.7505, 0.7495, 0.0862], ["As", 0.1235, 0.3696, 0.0413], ["As", 0.3797, 0.1165, 0.0444], ["As", 0.1433, 0.8797, 0.0373], ["As", 0.3758, 0.6254, 0.0362], ["As", 0.635, 0.3888, 0.0414], ["As", 0.8808, 0.1283, 0.0468], ["As", 0.6413, 0.8788, 0.0369], ["As", 0.8887, 0.6242, 0.0455], ["Ga", 0.9902, 0.2444, 0.9983], ["Ga", 0.2921, 0.9887, 0.9877], ["Ga", 0.0374, 0.7261, 0.9997], ["Ga", 0.2165, 0.5161, 0.9951], ["Ga", 0.5354, 0.2216, 0.0114], ["Ga", 0.7567, 0.0568, 0.9929], ["Ga", 0.495, 0.7723, 0.9929], ["Ga", 0.7815, 0.499, 0.9969], ["O", 0.4913, 0.4285, 0.496], ["N", 0.4883, 0.1494, 0.8864], ["O", 0.6817, 0.834, 0.6402], ["Sc", 0.1062, 0.2859, 0.8408], ["Sc", 0.5206, 0.0184, 0.839], ["N", 0.3589, 0.9223, 0.865], ["Sc", 0.8762, 0.3629, 0.9018], ["Sc", 0.3158, 0.412, 0.5207], ["O", 0.7635, 0.3369, 0.4876], ["O", 0.8427, 0.1375, 0.7661], ["Sc", 0.2039, 0.5644, 0.9084], ["O", 0.371, 0.1821, 0.7448], ["Sc", 0.0279, 0.943, 0.6917], ["O", 0.0804, 0.5527, 0.7092], ["Sc", 0.3439, 0.8652, 0.5307], ["O", 0.721, 0.3664, 0.8043], ["Sc", 0.3237, 0.0843, 0.8966], ["O", 0.9839, 0.8306, 0.6403], ["Sc", 0.2996, 0.341, 0.7637], ["O", 0.6145, 0.9343, 0.8856], ["N", 0.7866, 0.7388, 0.7935], ["N", 0.2135, 0.6373, 0.6439], ["O", 0.2254, 0.2264, 0.8785], ["Sc", 0.6009, 0.3075, 0.5183], ["O", 0.3459, 0.6444, 0.8776], ["Sc", 0.1609, 0.2251, 0.6711], ["O", 0.724, 0.0114, 0.7094], ["N", 0.1919, 0.9172, 0.7909], ["Sc", 0.8545, 0.9736, 0.531], ["O", 0.0238, 0.2738, 0.6346], ["O", 0.8643, 0.5235, 0.8618], ["O", 0.0817, 0.6755, 0.8781], ["O", 0.9173, 0.7695, 0.963], ["O", 0.9246, 0.0472, 0.65], ["O", 0.9478, 0.9111, 0.7512], ["Sc", 0.6698, 0.6016, 0.9036], ["O", 0.5184, 0.3267, 0.636], ["Sc", 0.7146, 0.6789, 0.6745], ["O", 0.0685, 0.9777, 0.8669], ["O", 0.176, 0.5132, 0.5444], ["N", 0.1281, 0.1267, 0.4711], ["O", 0.3206, 0.171, 0.6446], ["N", 0.5985, 0.7538, 0.7159], ["O", 0.875, 0.686, 0.6973], ["O", 0.8399, 0.9937, 0.8309], ["O", 0.6206, 0.2654, 0.7197], ["Sc", 0.0158, 0.0135, 0.8062], ["N", 0.1136, 0.6172, 0.9639], ["Sc", 0.24, 0.4934, 0.6863], ["O", 0.0812, 0.6921, 0.7949], ["O", 0.8833, 0.8385, 0.5685], ["Sc", 0.1923, 0.8543, 0.852], ["Sc", 0.0951, 0.8938, 0.5921], ["Sc", 0.1799, 0.2718, 0.9361], ["O", 0.6086, 0.1652, 0.8149], ["Sc", 0.586, 0.4938, 0.6103], ["N", 0.9879, 0.2431, 0.941], ["Sc", 0.8416, 0.4168, 0.5344], ["O", 0.2635, 0.4294, 0.9475], ["Sc", 0.555, 0.2922, 0.8582], ["Sc", 0.8284, 0.9205, 0.6227], ["O", 0.6194, 0.9181, 0.7973], ["Sc", 0.782, 0.1996, 0.8211], ["O", 0.91, 0.9365, 0.4697], ["Sc", 0.3659, 0.005, 0.6214], ["Sc", 0.464, 0.7961, 0.8942], ["O", 0.4827, 0.9365, 0.5774], ["N", 0.6191, 0.1406, 0.4787], ["N", 0.7475, 0.0604, 0.5752], ["Sc", 0.0876, 0.6508, 0.5191], ["Sc", 0.3654, 0.3034, 0.6028], ["Sc", 0.648, 0.1041, 0.9156], ["Sc", 0.7651, 0.5415, 0.808], ["Sc", 0.5745, 0.0372, 0.537], ["O", 0.1398, 0.7438, 0.5668], ["O", 0.9048, 0.5887, 0.5257], ["O", 0.4561, 0.959, 0.4942], ["O", 0.1235, 0.1592, 0.7946], ["Sc", 0.6109, 0.7415, 0.7799], ["O", 0.3927, 0.7276, 0.5676], ["Sc", 0.0279, 0.4161, 0.7428], ["Sc", 0.2806, 0.609, 0.5876], ["Sc", 0.4758, 0.5586, 0.8393], ["O", 0.7796, 0.246, 0.6415], ["N", 0.8107, 0.5044, 0.9412], ["Sc", 0.9524, 0.0817, 0.9034], ["Sc", 0.2777, 0.7798, 0.6711], ["N", 0.8127, 0.0078, 0.9381], ["O", 0.2372, 0.7679, 0.4931], ["Sc", 0.8597, 0.4042, 0.6558], ["O", 0.4037, 0.4629, 0.5749], ["O", 0.5907, 0.725, 0.9451], ["Sc", 0.0322, 0.5519, 0.8316], ["N", 0.5781, 0.557, 0.7743], ["Sc", 0.7784, 0.1905, 0.7101], ["O", 0.7164, 0.5073, 0.6546], ["Sc", 0.152, 0.1266, 0.5336], ["Sc", 0.5251, 0.7677, 0.606], ["Sc", 0.03, 0.6583, 0.6609], ["O", 0.7297, 0.2492, 0.8861], ["O", 0.3072, 0.3578, 0.4603], ["O", 0.2439, 0.9908, 0.5595], ["O", 0.4395, 0.3751, 0.8118], ["O", 0.8903, 0.3405, 0.7113], ["Sc", 0.5879, 0.9186, 0.6863], ["O", 0.0806, 0.4351, 0.8819], ["Sc", 0.201, 0.7588, 0.7603], ["Sc", 0.0818, 0.4006, 0.5948], ["O", 0.9446, 0.2181, 0.8562], ["Sc", 0.7351, 0.8393, 0.8484], ["O", 0.1256, 0.7965, 0.707], ["O", 0.5047, 0.6196, 0.6473], ["O", 0.4328, 0.866, 0.6549], ["O", 0.138, 0.0734, 0.7063], ["Sc", 0.574, 0.3745, 0.7687], ["N", 0.179, 0.3402, 0.7173], ["O", 0.4099, 0.4233, 0.7199], ["O", 0.2101, 0.9237, 0.6383], ["N", 0.5849, 0.7013, 0.8522], ["O", 0.1051, 0.6137, 0.4563], ["O", 0.3941, 0.8716, 0.9628], ["N", 0.6252, 0.1413, 0.9757], ["O", 0.2308, 0.3891, 0.6327], ["Sc", 0.6309, 0.1883, 0.6139], ["O", 0.6897, 0.3892, 0.5663], ["O", 0.9596, 0.3113, 0.5585], ["O", 0.5169, 0.1944, 0.5619], ["O", 0.6503, 0.6535, 0.5799], ["N", 0.2402, 0.1069, 0.9526], ["O", 0.7996, 0.7406, 0.8966], ["Sc", 0.7636, 0.836, 0.9476], ["O", 0.7317, 0.8335, 0.5051], ["O", 0.5721, 0.4686, 0.8795], ["Sc", 0.9453, 0.6415, 0.9193], ["Sc", 0.9292, 0.7127, 0.7571], ["O", 0.9736, 0.5148, 0.6237], ["Sc", 0.2322, 0.0719, 0.7581], ["O", 0.3299, 0.6744, 0.7244], ["O", 0.92, 0.5313, 0.779], ["Sc", 0.4686, 0.2312, 0.6906], ["Sc", 0.4881, 0.6005, 0.7148], ["O", 0.006, 0.0477, 0.5609], ["O", 0.5379, 0.0884, 0.6556], ["Sc", 0.7827, 0.7079, 0.5456], ["Sc", 0.779, 0.9642, 0.7668], ["O", 0.1366, 0.4178, 0.7986], ["Sc", 0.9098, 0.1683, 0.6025], ["O", 0.248, 0.273, 0.552]]}, "structure_after_r2scan": {"lattice_angstrom": [[11.336, 0.0, 0.0], [0.0, 11.336, 0.0], [0.0, 0.0, 32.207]], "sites_fractional": [["Ga", 0.0261, 0.0248, 0.44], ["Ga", 0.2199, 0.2279, 0.4387], ["Ga", 0.0119, 0.5276, 0.4219], ["Ga", 0.2223, 0.7244, 0.4407], ["Ga", 0.5165, 0.0338, 0.4475], ["Ga", 0.726, 0.2256, 0.4443], ["Ga", 0.449, 0.4334, 0.4411], ["Ga", 0.7845, 0.8378, 0.4487], ["As", 0.1173, 0.3682, 0.3918], ["As", 0.3708, 0.1215, 0.3981], ["As", 0.1254, 0.8734, 0.3968], ["As", 0.3744, 0.6138, 0.4022], ["As", 0.615, 0.363, 0.3977], ["As", 0.8756, 0.1308, 0.3982], ["As", 0.6259, 0.8924, 0.4005], ["As", 0.8525, 0.6459, 0.4004], ["Ga", 0.9917, 0.2471, 0.3499], ["Ga", 0.2512, 0.996, 0.3527], ["Ga", 0.9965, 0.7511, 0.3529], ["Ga", 0.2519, 0.5005, 0.3522], ["Ga", 0.4942, 0.2438, 0.3518], ["Ga", 0.7525, 0.0043, 0.3529], ["Ga", 0.5019, 0.7479, 0.3561], ["Ga", 0.7419, 0.4991, 0.3545], ["As", 0.125, 0.125, 0.308], ["As", 0.375, 0.375, 0.308], ["As", 0.125, 0.625, 0.308], ["As", 0.375, 0.875, 0.308], ["As", 0.625, 0.125, 0.308], ["As", 0.875, 0.375, 0.308], ["As", 0.625, 0.625, 0.308], ["As", 0.875, 0.875, 0.308], ["Ga", 0.0, 0.0, 0.264], ["Ga", 0.25, 0.25, 0.264], ["Ga", 0.0, 0.5, 0.264], ["Ga", 0.25, 0.75, 0.264], ["Ga", 0.5, 0.0, 0.264], ["Ga", 0.75, 0.25, 0.264], ["Ga", 0.5, 0.5, 0.264], ["Ga", 0.75, 0.75, 0.264], ["As", 0.125, 0.375, 0.22], ["As", 0.375, 0.125, 0.22], ["As", 0.125, 0.875, 0.22], ["As", 0.375, 0.625, 0.22], ["As", 0.625, 0.375, 0.22], ["As", 0.875, 0.125, 0.22], ["As", 0.625, 0.875, 0.22], ["As", 0.875, 0.625, 0.22], ["Ga", 0.0, 0.25, 0.176], ["Ga", 0.25, 0.0, 0.176], ["Ga", 0.0, 0.75, 0.176], ["Ga", 0.25, 0.5, 0.176], ["Ga", 0.5, 0.25, 0.176], ["Ga", 0.75, 0.0, 0.176], ["Ga", 0.5, 0.75, 0.176], ["Ga", 0.75, 0.5, 0.176], ["As", 0.125, 0.125, 0.132], ["As", 0.375, 0.375, 0.132], ["As", 0.125, 0.625, 0.132], ["As", 0.375, 0.875, 0.132], ["As", 0.625, 0.125, 0.132], ["As", 0.875, 0.375, 0.132], ["As", 0.625, 0.625, 0.132], ["As", 0.875, 0.875, 0.132], ["Ga", 0.0103, 0.9911, 0.0869], ["Ga", 0.2524, 0.2464, 0.0876], ["Ga", 0.003, 0.4935, 0.0894], ["Ga", 0.2529, 0.75, 0.0848], ["Ga", 0.5078, 0.9941, 0.0868], ["Ga", 0.7488, 0.2555, 0.0886], ["Ga", 0.4962, 0.5066, 0.0859], ["Ga", 0.7493, 0.7497, 0.0865], ["As", 0.1242, 0.3702, 0.0426], ["As", 0.3753, 0.1155, 0.0451], ["As", 0.1372, 0.8789, 0.0381], ["As", 0.3732, 0.6255, 0.0371], ["As", 0.6319, 0.3874, 0.042], ["As", 0.8812, 0.1278, 0.0478], ["As", 0.6403, 0.8792, 0.0378], ["As", 0.8857, 0.6234, 0.0471], ["Ga", 0.9927, 0.2444, 0.9998], ["Ga", 0.2822, 0.9904, 0.9894], ["Ga", 0.0279, 0.7253, 0.0006], ["Ga", 0.2126, 0.5179, 0.9965], ["Ga", 0.5331, 0.2185, 0.0127], ["Ga", 0.7575, 0.0509, 0.995], ["Ga", 0.489, 0.7751, 0.9947], ["Ga", 0.779, 0.4991, 0.9987], ["O", 0.4921, 0.4231, 0.4967], ["N", 0.4852, 0.1445, 0.8898], ["O", 0.6878, 0.8241, 0.6415], ["Sc", 0.1039, 0.2796, 0.8412], ["Sc", 0.5208, 0.0091, 0.8433], ["N", 0.3575, 0.9184, 0.8673], ["Sc", 0.8672, 0.3569, 0.9039], ["Sc", 0.3152, 0.4069, 0.5219], ["O", 0.7643, 0.3317, 0.4877], ["O", 0.8368, 0.1377, 0.7679], ["Sc", 0.2006, 0.5633, 0.9097], ["O", 0.3664, 0.1786, 0.7439], ["Sc", 0.0178, 0.9353, 0.6936], ["O", 0.0835, 0.5466, 0.7109], ["Sc", 0.352, 0.8574, 0.5307], ["O", 0.7105, 0.36, 0.8073], ["Sc", 0.319, 0.0794, 0.8992], ["O", 0.9883, 0.8239, 0.6394], ["Sc", 0.2952, 0.338, 0.7642], ["O", 0.6196, 0.9278, 0.8904], ["N", 0.7856, 0.7245, 0.7975], ["N", 0.2245, 0.6321, 0.6471], ["O", 0.2223, 0.2178, 0.8789], ["Sc", 0.6008, 0.3004, 0.5182], ["O", 0.3425, 0.6429, 0.8791], ["Sc", 0.1629, 0.2115, 0.6715], ["O", 0.7163, 0.0131, 0.7123], ["N", 0.1857, 0.9162, 0.7926], ["Sc", 0.8591, 0.9653, 0.5303], ["O", 0.0276, 0.2586, 0.6342], ["O", 0.8704, 0.5106, 0.8638], ["O", 0.0775, 0.6698, 0.8796], ["O", 0.9054, 0.7658, 0.9644], ["O", 0.9179, 0.0357, 0.651], ["O", 0.9399, 0.9038, 0.7527], ["Sc", 0.6598, 0.5983, 0.9064], ["O", 0.5202, 0.3194, 0.6367], ["Sc", 0.7165, 0.6675, 0.6752], ["O", 0.0689, 0.9743, 0.8693], ["O", 0.1739, 0.5037, 0.5448], ["N", 0.1281, 0.1236, 0.4715], ["O", 0.3245, 0.1617, 0.6447], ["N", 0.6072, 0.7494, 0.7181], ["O", 0.8784, 0.6791, 0.6977], ["O", 0.8389, 0.9872, 0.8317], ["O", 0.6157, 0.2643, 0.7206], ["Sc", 0.014, 0.0059, 0.8083], ["N", 0.1075, 0.6168, 0.9658], ["Sc", 0.237, 0.4788, 0.6859], ["O", 0.0789, 0.685, 0.7956], ["O", 0.8833, 0.8261, 0.5666], ["Sc", 0.191, 0.8511, 0.8534], ["Sc", 0.1023, 0.8857, 0.5924], ["Sc", 0.1766, 0.2777, 0.935], ["O", 0.6098, 0.1515, 0.8197], ["Sc", 0.5917, 0.4855, 0.6112], ["N", 0.9861, 0.2461, 0.9429], ["Sc", 0.8417, 0.4069, 0.535], ["O", 0.2621, 0.4306, 0.95], ["Sc", 0.5518, 0.2867, 0.8595], ["Sc", 0.832, 0.9071, 0.6209], ["O", 0.6201, 0.9091, 0.8013], ["Sc", 0.7798, 0.1954, 0.8237], ["O", 0.912, 0.9323, 0.4687], ["Sc", 0.3738, 0.9974, 0.6206], ["Sc", 0.4585, 0.7872, 0.8958], ["O", 0.4905, 0.9267, 0.5767], ["N", 0.6201, 0.1361, 0.4782], ["N", 0.7511, 0.0517, 0.5743], ["Sc", 0.0846, 0.6412, 0.5205], ["Sc", 0.3678, 0.2963, 0.603], ["Sc", 0.647, 0.1022, 0.9182], ["Sc", 0.7669, 0.5321, 0.8112], ["Sc", 0.5803, 0.029, 0.5362], ["O", 0.1379, 0.7299, 0.5691], ["O", 0.9043, 0.5787, 0.5262], ["O", 0.4616, 0.9503, 0.4935], ["O", 0.1164, 0.1535, 0.7954], ["Sc", 0.6115, 0.735, 0.782], ["O", 0.3917, 0.7215, 0.5705], ["Sc", 0.0261, 0.4102, 0.7432], ["Sc", 0.276, 0.6047, 0.5887], ["Sc", 0.4725, 0.5532, 0.8403], ["O", 0.7818, 0.2376, 0.6415], ["N", 0.8054, 0.5014, 0.9431], ["Sc", 0.9591, 0.0819, 0.907], ["Sc", 0.2803, 0.7807, 0.6729], ["N", 0.8172, 0.0082, 0.9403], ["O", 0.2392, 0.7601, 0.4953], ["Sc", 0.8689, 0.3936, 0.6545], ["O", 0.4027, 0.4563, 0.5756], ["O", 0.5816, 0.722, 0.9474], ["Sc", 0.0353, 0.545, 0.8326], ["N", 0.5702, 0.5545, 0.7765], ["Sc", 0.7743, 0.1895, 0.7113], ["O", 0.7289, 0.4991, 0.6513], ["Sc", 0.1547, 0.118, 0.534], ["Sc", 0.5289, 0.7588, 0.6068], ["Sc", 0.0356, 0.6524, 0.6622], ["O", 0.7252, 0.2478, 0.8887], ["O", 0.3081, 0.3535, 0.4612], ["O", 0.2494, 0.9827, 0.5585], ["O", 0.4369, 0.3676, 0.813], ["O", 0.8893, 0.3356, 0.7113], ["Sc", 0.5933, 0.9094, 0.6868], ["O", 0.096, 0.4296, 0.8826], ["Sc", 0.1951, 0.7602, 0.7607], ["Sc", 0.0874, 0.3852, 0.5937], ["O", 0.942, 0.2157, 0.8591], ["Sc", 0.7356, 0.834, 0.8494], ["O", 0.1216, 0.7916, 0.7064], ["O", 0.5214, 0.6138, 0.6504], ["O", 0.439, 0.8597, 0.6552], ["O", 0.1333, 0.0622, 0.7067], ["Sc", 0.5683, 0.3744, 0.7695], ["N", 0.174, 0.3277, 0.7177], ["O", 0.3942, 0.4355, 0.7221], ["O", 0.2182, 0.919, 0.6372], ["N", 0.579, 0.6965, 0.8551], ["O", 0.1037, 0.6116, 0.4572], ["O", 0.3855, 0.8732, 0.9661], ["N", 0.6253, 0.1353, 0.9788], ["O", 0.2324, 0.3776, 0.633], ["Sc", 0.6337, 0.1833, 0.6131], ["O", 0.6902, 0.3765, 0.5671], ["O", 0.9581, 0.3006, 0.5594], ["O", 0.5189, 0.1856, 0.5616], ["O", 0.6508, 0.6461, 0.5786], ["N", 0.2275, 0.1082, 0.9544], ["O", 0.7937, 0.7317, 0.8975], ["Sc", 0.7551, 0.8379, 0.9457], ["O", 0.7324, 0.8294, 0.5035], ["O", 0.5687, 0.4639, 0.881], ["Sc", 0.9384, 0.638, 0.9206], ["Sc", 0.9244, 0.7047, 0.7587], ["O", 0.9894, 0.5031, 0.6249], ["Sc", 0.2262, 0.0696, 0.7587], ["O", 0.3401, 0.7027, 0.7292], ["O", 0.9181, 0.5221, 0.7807], ["Sc", 0.4703, 0.2162, 0.6899], ["Sc", 0.482, 0.6061, 0.7168], ["O", 0.01, 0.0363, 0.5618], ["O", 0.5415, 0.0808, 0.6548], ["Sc", 0.7804, 0.6996, 0.5429], ["Sc", 0.7739, 0.9658, 0.7688], ["O", 0.1363, 0.4105, 0.7985], ["Sc", 0.91, 0.1565, 0.603], ["O", 0.2455, 0.2666, 0.5531]]}, "definitions": "The barrier for holes is the channel's valence edge less the insulator's, and that for electrons is the insulator's conduction edge less the channel's. By our own rule, the glass's valence edge passes over one filled level for every 20 anions, which in oxides usually puts it 0.2 to 0.7 eV under the highest, and with nitrogen can put it further. Its conduction edge passes over up to as many empty levels that are spread over fewer than ten atoms.", "run_times": ["r²SCAN and HSE06 on the channel's crystal in our DFT code (8 atoms): 46 s on 16 vCPUs (Intel Xeon).", "melt, quench and vibrations of the glass with PET-MAD, 6 runs (111 atoms): 2,150 to 3,052 s each on 4 vCPUs (AMD EPYC).", "r²SCAN relaxation of the glass in our DFT code, 6 runs (111 atoms): 110 to 564 s each on 16 vCPUs (AMD EPYC).", "levels of the glass in our DFT code, once with HSE06 and twice with dielectric-dependent PBE0, 6 runs (111 atoms): 247 to 531 s each on 16 vCPUs (AMD EPYC).", "melt and quench of the insulator on the channel with PET-MAD, 10 runs (236 atoms): 673 to 1,455 s each on 16 vCPUs (AMD EPYC, Intel Xeon).", "r²SCAN relaxation of the stack in our DFT code, 10 runs (236 atoms): 193 to 364 s each on 16 vCPUs (AMD EPYC)."]}